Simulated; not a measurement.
{"material": "amorphous Si₃N₄", "defect": "interstitial N", "method": "These results are calculated by density functional theory, in the hybrid HSE06 unless a key names another functional. The film is modelled by 6 periodic cells, with no surface, which were chosen from 32 for a low energy, a wide gap and few dangling bonds. First learned NEP potentials quenched them from the melt at about 20 K/ps and a chosen density, with springs against gas molecules, and the learned PET-MAD-S 1.6 annealed those. r²SCAN then aged each by keeping whichever of over 100 local disturbances lowered it, and r²SCAN+rVV10 relaxed it to zero stress. Plain r²SCAN then relaxed its atoms once more. Each site is a random hollow of a cell. The film only relaxes about the defect, and isn't melted or annealed with it. The search can move the defect by a bond or more, and to another place at each charge. Our plane-wave PAW DFT code relaxed each charge at fixed volume and spin, first in r²SCAN (500 eV) from distorted starts and from the neighbouring charges' structures, and then in HSE06 (450 eV) from the best of those, at Γ. Spin–orbit coupling and zero-point motion are left out. Charged cells have Kumagai and Oba's correction, and vertical levels that of Gake et al., both in our own code, with the film's dielectric constants from perturbation theory in r²SCAN, at Γ in one to three of its cells.", "known_error": "In our tests, mostly on vacancies, H and main-group guests in oxides and nitrides, a site's thermodynamic level in HSE06 moved by 0.05 eV in VASP at the same structures (root mean square), by 0.2 in a cell four times as large, and by 0.2 with 60% more starts, which moved a mean of six sites by 0.1. Most hardly moved, and a few by 1 eV or more. Those starts moved HSE06's vertical levels by 0.4 eV, and formation energies in both HSE06 and r²SCAN by 0.2, apart from two sites in Si₃N₄. Where we compared them, HSE06's gaps of such cells lay from about 1.5 eV under measured ones (SiO₂ and AlN) to about 1 over (Nb₂O₅), so whether a level near an edge is in a real film's gap isn't settled.", "check_against_measurements": "We found no measured level of an identified defect in an amorphous nitride. In HSE06, eleven vertical levels in amorphous oxides were 0.9 eV from measured absorption, photoemission and detrapping energies (root mean square), which misses our bar of 0.6, though an absorption also has the attraction that these leave out. The error in a change was 1.2 eV, against 2.1 for predicting none. HSE06's thermodynamic levels in two silicate glasses failed against redox potentials in melts: under 80% of pairs were in order, and changes were worse than predicting none. A melt compensates each charge and these cells don't, and the errors follow the defect's charge, by about 1 eV for each unit.", "definitions": "A level is the Fermi level at which two relaxed charges are equal in energy, whatever barrier lies between them. A vertical level keeps the atoms of its first charge, and has no attraction between electron and hole. Each method's edges are its own highest filled and lowest empty levels of the same cell with nothing added. They can be tail states, and they and the film's own traps can lie on the miscoordinated atoms that a fast quench leaves. U is the level at which a charge gains an electron less that at which it loses one. It is given only at sites where every carrier is on or beside the defect, so its mean needn't be the difference of the mean levels. A carrier counts as spread if under about half of it lies in a sphere of 15 atoms' volume. So small a cell can't hold a shallow, hydrogen-like state. A state with no unpaired electron is spin-restricted. Each method has its own state of each charge, which is the lowest that it found, except that one with a spread carrier has to be 0.7 eV lower to count, and one with a carrier trapped elsewhere 0.5 eV. Charges that weren't tried can be lower, as the film itself can trap further carriers. A bond is any contact within 0.45 Å of the covalent radii's sum that no third atom bridges at over 80°. Formation energies have the Fermi level at the method's own valence edge, and exchange atoms with N₂ molecules. They leave out what the glass itself gained, where undoing the defect shows a gain. An atom's spin or share is that in its Voronoi cell.", "charges_tried": ["+1", "0", "−1", "−2", "−3"], "site": "4 of 6", "place_angstrom": [0.92, 3.62, 3.77], "the_host_cells_atoms_by_number_of_bonds_in_r2scan": {"N": {"2": 3, "3": 56, "4": 5}, "Si": {"4": 46, "5": 2}}, "structure_before_relaxing_made_from_the_r2scan_host": {"lattice_angstrom": [[10.895, -0.11, -0.23], [-0.111, 10.593, 0.037], [-0.231, 0.037, 10.568]], "positions_angstrom": {"N1": [8.18, 4.23, 0.93], "N2": [6.52, 0.1, 9.46], "N3": [7.82, 9.2, 4.79], "N4": [3.16, 2.53, 0.58], "N5": [0.16, 4.86, 8.09], "N6": [5.73, 0.32, 6.84], "N7": [5.23, 3.56, 2.25], "N8": [5.9, 0.13, 4.06], "N9": [1.57, 10.33, 7.78], "N10": [7.11, 6.58, 0.59], "N11": [5.29, 4.15, 7.15], "N12": [2.09, 9.65, 10.44], "N13": [7.27, 9.54, 2.02], "N14": [4.32, 7.58, 6.56], "N15": [3.23, 3.65, 5.17], "N16": [2.48, 4.24, 2.72], "N17": [7.47, 2.34, 8.16], "N18": [1.25, 0.19, 2.22], "N19": [9.86, 2.35, 6.88], "N20": [9.54, 6.27, 9.98], "N21": [8.59, 1.46, 0.4], "N22": [4.88, 6.47, 9.06], "N23": [1.02, 7.09, 6.51], "N24": [9.58, 3.28, 4.01], "N25": [4.81, 5.26, 4.49], "N26": [6.9, 1.74, 2.34], "N27": [1.92, 1.7, 6.45], "N28": [6.91, 8.38, 7.76], "N29": [8.71, 10.39, 7.96], "N30": [4.51, 9.2, 8.72], "N31": [4.66, 8.19, 0.63], "N32": [4.71, 6.1, 1.79], "N33": [8.92, 7.16, 2.11], "N34": [7.29, 5.13, 8.63], "N35": [2.18, 9.92, 4.8], "N36": [9.76, 3.53, 9.56], "N37": [10.87, 2.75, 1.55], "N38": [7.17, 5.26, 3.31], "N39": [8.37, 8.78, 10.25], "N40": [5.85, 2.62, 10.38], "N41": [7.79, 4.11, 5.99], "N42": [1.22, 1.8, 4.05], "N43": [1.27, 2.48, 8.97], "N44": [5.33, 8.03, 3.6], "N45": [9.33, 7.93, 6.5], "N46": [3.6, 4.05, 9.38], "N47": [-0.28, 8.82, 8.97], "N48": [2.66, 8.55, 2.48], "N49": [1.31, 4.8, 0.21], "N50": [10.42, 10.21, 5.78], "N51": [2.99, 6.85, 4.39], "N52": [9.47, 0.51, 3.03], "N53": [5.72, 2.46, 4.88], "N54": [2.82, 5.52, 7.28], "N55": [0.02, 5.5, 2.73], "N56": [2.38, 7.81, 8.79], "N57": [3.78, 1.49, 3.0], "N58": [8.13, 1.24, 5.53], "N59": [3.88, 1.31, 8.79], "N60": [9.49, 5.95, 4.81], "N61": [0.95, 4.51, 5.32], "N62": [0.29, 7.95, 4.06], "N63": [0.25, 8.2, 1.18], "N64": [6.75, 6.78, 5.57], "Si65": [7.53, 9.54, 8.91], "Si66": [2.08, 3.61, 10.06], "Si67": [6.29, 0.96, 5.51], "Si68": [5.5, 5.11, 2.94], "Si69": [5.27, 7.87, 7.98], "Si70": [10.62, 7.15, 2.35], "Si71": [8.03, 5.71, 1.96], "Si72": [4.94, 7.01, 5.02], "Si73": [5.34, 6.65, 0.23], "Si74": [1.35, 0.1, 6.06], "Si75": [7.65, 8.09, 6.18], "Si76": [7.79, 5.53, 4.99], "Si77": [4.2, 5.05, 8.19], "Si78": [5.13, 0.16, 8.33], "Si79": [10.46, 7.28, 5.35], "Si80": [6.63, 3.06, 1.33], "Si81": [-0.21, 3.17, 8.38], "Si82": [4.85, 3.74, 5.55], "Si83": [8.1, 0.59, 1.91], "Si84": [1.75, 2.88, 5.28], "Si85": [2.38, 0.58, 3.5], "Si86": [2.02, 8.28, 4.08], "Si87": [7.11, 1.65, 9.69], "Si88": [3.44, 8.7, 9.91], "Si89": [10.62, 5.05, 9.49], "Si90": [6.99, 3.97, 7.55], "Si91": [8.9, 2.9, 5.45], "Si92": [9.89, 9.35, 7.28], "Si93": [9.53, 2.9, 0.5], "Si94": [7.93, 5.56, 10.0], "Si95": [7.91, 8.21, 1.15], "Si96": [9.12, -0.08, 4.68], "Si97": [0.98, 4.37, 1.87], "Si98": [1.35, 9.15, 8.96], "Si99": [4.19, 7.75, 2.26], "Si100": [2.68, 7.22, 7.19], "Si101": [3.54, 2.98, 2.14], "Si102": [11.0, 1.32, 2.58], "Si103": [2.93, 5.1, 4.26], "Si104": [5.48, 1.63, 3.37], "Si105": [6.51, 9.3, 3.63], "Si106": [1.56, 9.36, 1.39], "Si107": [1.18, 5.39, 6.84], "Si108": [2.27, 1.35, 8.1], "Si109": [10.42, 4.69, 4.07], "Si110": [8.53, 1.32, 7.27], "Si111": [9.9, 7.98, 10.1], "Si112": [4.21, 2.55, 9.93], "N113": [0.92, 3.62, 3.77]}}, "gap_in_hse06_ev": 4.14, "gap_in_r2scan_ev": 3.26, "levels": [{"charges": "+1/0", "above_valence_edge_in_hse06_ev": 0.5, "below_conduction_edge_in_hse06_ev": 3.64, "above_valence_edge_in_r2scan_ev": -0.61, "notes_on_hse06": ["Here a carrier lies mainly on the film's atoms beyond the defect's first neighbours at charge +1, in a trap that the film has anyway or that the defect made, or the defect has moved."]}, {"charges": "0/−1", "above_valence_edge_in_hse06_ev": 0.41, "below_conduction_edge_in_hse06_ev": 3.73, "above_valence_edge_in_r2scan_ev": 0.23}, {"charges": "−1/−2", "above_valence_edge_in_hse06_ev": 2.25, "below_conduction_edge_in_hse06_ev": 1.89, "above_valence_edge_in_r2scan_ev": 1.1}, {"charges": "−2/−3", "above_valence_edge_in_hse06_ev": 1.27, "below_conduction_edge_in_hse06_ev": 2.87, "above_valence_edge_in_r2scan_ev": 0.98}, {"charges": "+1/−1", "above_valence_edge_in_hse06_ev": 0.45, "below_conduction_edge_in_hse06_ev": 3.68, "above_valence_edge_in_r2scan_ev": -0.19, "notes_on_hse06": ["Here a carrier lies mainly on the film's atoms beyond the defect's first neighbours at charge +1, in a trap that the film has anyway or that the defect made, or the defect has moved."]}, {"charges": "−1/−3", "above_valence_edge_in_hse06_ev": 1.76, "below_conduction_edge_in_hse06_ev": 2.38, "above_valence_edge_in_r2scan_ev": 1.04}], "vertical_levels": [{"from_charge": "0", "to_charge": "−1", "above_valence_edge_in_hse06_ev": 1.3, "below_conduction_edge_in_hse06_ev": 2.83}, {"from_charge": "−2", "to_charge": "−3", "above_valence_edge_in_hse06_ev": 2.3, "below_conduction_edge_in_hse06_ev": 1.84}], "u_by_charge_in_hse06_ev": {"−1": 1.83, "−2": -0.98}, "states_in_hse06": [{"charge": "+1", "unpaired_electrons": 0, "carriers": "some trapped elsewhere in the film", "lowest_of_the_charges_tried_at_fermi_levels": "below 0.45 eV", "formation_energy_in_hse06_ev": 1.58, "formation_energy_in_r2scan_ev": 2.31, "correction_included_in_hse06_ev": 0.57, "bonds_of_the_added_N": "N at 1.43, Si at 1.68, Si at 1.72 Å", "N_atoms_that_moved_over_1.2_angstrom_and_may_have_moved_the_defect": 4, "new_bonds_between_anions": ["N15–N113 at 1.43 Å", "N30–N56 at 1.58 Å"], "trapped_pairs": [{"what": "two holes, in a new bond", "mainly_on": [{"atom": "N30", "from_the_added_atom_angstrom": 7.3, "bonds": "N at 1.58, Si at 1.74, Si at 1.84, Si at 1.86 Å"}, {"atom": "N56", "from_the_added_atom_angstrom": 6.7, "bonds": "N at 1.58, Si at 1.83, Si at 1.86, Si at 2.06 Å"}]}], "other_minima": [{"uncorrected_energy_over_this_in_hse06_ev": 0.38, "unpaired_electrons": 2, "carriers": "some away from the defect"}, {"uncorrected_energy_over_this_in_hse06_ev": 0.72, "unpaired_electrons": 0, "carriers": "on or beside the defect"}], "unpaired_electrons_tried_in_either_method": [0, 2], "starts": {"HSE06": 3, "r²SCAN": 35}, "largest_force_ev_per_angstrom": 0.036, "relaxed_positions_of_atoms_that_moved_over_0.15_angstrom": {"N1": [8.18, 3.92, 1.21], "N2": [6.41, -0.02, 9.45], "N6": [5.79, -0.01, 6.82], "N7": [5.15, 3.43, 2.41], "N9": [1.64, 10.63, 7.65], "N10": [7.16, 7.4, -0.19], "N11": [5.34, 4.11, 7.31], "N12": [2.21, 9.51, 10.48], "N14": [4.63, 7.57, 6.49], "N15": [2.63, 4.01, 4.01], "N16": [3.92, 5.96, 2.62], "N19": [9.72, 2.47, 6.92], "N20": [9.6, 6.6, 9.66], "N24": [9.47, 3.36, 4.07], "N25": [4.96, 5.26, 4.77], "N27": [2.19, 1.97, 6.28], "N28": [7.16, 8.19, 7.95], "N30": [4.31, 9.03, 8.66], "N31": [4.58, 7.72, 0.74], "N32": [6.19, 5.53, 1.27], "N33": [8.84, 6.95, 1.89], "N34": [7.55, 5.21, 8.61], "N37": [10.76, 2.64, 1.53], "N39": [8.72, 9.11, 10.34], "N41": [7.49, 4.05, 5.96], "N42": [1.1, 1.69, 4.15], "N44": [5.47, 7.93, 3.59], "N45": [9.48, 8.07, 6.55], "N47": [0.01, 9.03, 8.93], "N50": [10.44, 10.42, 5.8], "N51": [2.86, 7.1, 4.81], "N53": [5.53, 2.34, 4.98], "N55": [0.1, 5.44, 2.85], "N56": [2.93, 8.31, 8.35], "N57": [3.77, 1.33, 2.94], "N61": [0.75, 4.4, 5.64], "N64": [7.03, 6.81, 5.66], "Si65": [7.65, 9.58, 9.04], "Si69": [5.42, 7.73, 7.97], "Si71": [7.85, 5.47, 1.89], "Si72": [5.43, 6.99, 5.09], "Si73": [5.71, 6.57, 0.05], "Si74": [1.35, 0.42, 5.9], "Si75": [7.84, 8.18, 6.19], "Si82": [5.64, 3.87, 5.65], "Si84": [1.67, 3.06, 5.1], "Si86": [1.93, 8.41, 4.13], "Si87": [6.99, 1.58, 9.77], "Si88": [3.5, 8.49, 10.1], "Si89": [10.48, 5.12, 9.55], "Si90": [7.03, 3.97, 7.76], "Si92": [10.04, 9.52, 7.28], "Si93": [9.38, 2.87, 0.52], "Si94": [7.93, 6.65, 9.16], "Si95": [8.04, 8.27, 1.03], "Si97": [0.84, 4.22, 1.88], "Si98": [1.61, 9.46, 8.83], "Si99": [4.15, 7.63, 2.43], "Si100": [2.88, 7.2, 6.61], "Si101": [3.55, 2.76, 2.04], "Si103": [3.3, 5.57, 4.15], "Si108": [2.35, 1.6, 7.94], "Si111": [10.14, 8.18, 10.07], "N113": [2.3, 3.73, 2.64]}}, {"charge": "0", "unpaired_electrons": 1, "carriers": "on or beside the defect", "formation_energy_in_hse06_ev": 2.07, "formation_energy_in_r2scan_ev": 1.7, "bonds_of_the_added_N": "N at 1.39, Si at 1.72, Si at 1.74 Å", "N_atoms_that_moved_over_1.2_angstrom_and_may_have_moved_the_defect": 4, "new_bonds_between_anions": ["N15–N113 at 1.39 Å"], "atoms_with_most_spin": [{"atom": "N15", "spin": 0.41, "from_the_added_atom_angstrom": 1.4, "bonds": "N at 1.39, Si at 1.77, Si at 1.80 Å"}, {"atom": "N61", "spin": 0.36, "from_the_added_atom_angstrom": 3.3, "bonds": "Si at 1.73, Si at 1.78, Si at 1.78 Å"}], "other_minima": [{"uncorrected_energy_over_this_in_hse06_ev": -0.4, "unpaired_electrons": 1, "carriers": "some trapped elsewhere in the film"}, {"uncorrected_energy_over_this_in_hse06_ev": 1.74, "unpaired_electrons": 1, "carriers": "some trapped elsewhere in the film"}], "unpaired_electrons_tried_in_either_method": [1, 3], "starts": {"HSE06": 3, "r²SCAN": 38}, "largest_force_ev_per_angstrom": 0.027, "relaxed_positions_of_atoms_that_moved_over_0.15_angstrom": {"N1": [8.2, 3.96, 1.21], "N6": [5.86, 0.05, 6.91], "N7": [5.12, 3.42, 2.45], "N9": [1.71, 10.46, 7.66], "N10": [7.14, 7.34, -0.16], "N11": [5.36, 4.09, 7.31], "N12": [2.21, 9.42, 10.4], "N14": [4.6, 7.6, 6.55], "N15": [2.55, 4.04, 4.06], "N16": [3.88, 5.95, 2.68], "N19": [9.72, 2.46, 6.9], "N20": [9.6, 6.6, 9.63], "N22": [4.95, 6.37, 8.94], "N25": [4.95, 5.25, 4.78], "N27": [2.14, 1.87, 6.33], "N28": [7.21, 8.18, 7.98], "N30": [4.67, 9.08, 8.9], "N31": [4.46, 7.6, 0.66], "N32": [6.14, 5.46, 1.27], "N33": [8.81, 6.97, 1.9], "N34": [7.6, 5.24, 8.55], "N39": [8.69, 9.1, 10.36], "N41": [7.48, 4.05, 5.93], "N42": [1.11, 1.67, 4.07], "N44": [5.44, 7.92, 3.57], "N45": [9.47, 8.05, 6.5], "N47": [-0.11, 9.08, 8.93], "N50": [10.44, 10.4, 5.79], "N51": [2.86, 7.14, 4.89], "N53": [5.5, 2.34, 5.0], "N54": [2.9, 5.46, 7.03], "N56": [2.49, 7.82, 8.46], "N57": [3.75, 1.33, 2.97], "N61": [0.76, 4.34, 5.53], "N64": [6.99, 6.83, 5.64], "Si65": [7.67, 9.62, 9.05], "Si67": [6.2, 0.83, 5.55], "Si69": [5.4, 7.82, 8.04], "Si71": [7.82, 5.5, 1.88], "Si72": [5.35, 7.04, 5.13], "Si73": [5.66, 6.53, 0.04], "Si74": [1.38, 0.28, 5.97], "Si75": [7.82, 8.19, 6.2], "Si82": [5.64, 3.86, 5.66], "Si84": [1.63, 2.91, 5.12], "Si88": [3.48, 8.36, 9.85], "Si89": [10.48, 5.12, 9.49], "Si90": [7.04, 3.99, 7.75], "Si92": [10.0, 9.5, 7.27], "Si94": [7.91, 6.69, 9.13], "Si95": [7.99, 8.27, 1.02], "Si97": [0.86, 4.24, 1.85], "Si98": [1.54, 9.2, 8.8], "Si99": [4.12, 7.61, 2.34], "Si100": [2.82, 7.21, 6.77], "Si101": [3.53, 2.76, 2.07], "Si103": [3.3, 5.63, 4.25], "Si108": [2.37, 1.45, 8.01], "Si111": [10.11, 8.18, 10.07], "N113": [2.3, 3.77, 2.71]}}, {"charge": "−1", "unpaired_electrons": 0, "carriers": "on or beside the defect", "lowest_of_the_charges_tried_at_fermi_levels": "above 0.45 eV and below 1.76 eV", "formation_energy_in_hse06_ev": 2.49, "formation_energy_in_r2scan_ev": 1.93, "correction_included_in_hse06_ev": 0.15, "bonds_of_the_added_N": "N at 1.43, Si at 1.68, Si at 1.72 Å", "N_atoms_that_moved_over_1.2_angstrom_and_may_have_moved_the_defect": 4, "new_bonds_between_anions": ["N15–N113 at 1.43 Å"], "other_minima": [{"uncorrected_energy_over_this_in_hse06_ev": 0.1, "unpaired_electrons": 0}], "unpaired_electrons_tried_in_either_method": [0, 2], "starts": {"HSE06": 2, "r²SCAN": 32}, "largest_force_ev_per_angstrom": 0.01, "relaxed_positions_of_atoms_that_moved_over_0.15_angstrom": {"N1": [8.18, 3.95, 1.21], "N6": [5.86, 0.05, 6.9], "N7": [5.13, 3.42, 2.44], "N9": [1.69, 10.47, 7.64], "N10": [7.14, 7.35, -0.17], "N11": [5.35, 4.09, 7.31], "N12": [2.2, 9.43, 10.4], "N14": [4.58, 7.6, 6.55], "N15": [2.63, 3.98, 4.05], "N16": [3.89, 5.95, 2.67], "N19": [9.71, 2.47, 6.91], "N20": [9.59, 6.59, 9.65], "N22": [4.95, 6.37, 8.94], "N24": [9.42, 3.33, 4.03], "N25": [4.95, 5.26, 4.78], "N27": [2.15, 1.89, 6.31], "N28": [7.2, 8.18, 7.97], "N30": [4.67, 9.08, 8.89], "N31": [4.46, 7.61, 0.65], "N32": [6.15, 5.49, 1.26], "N33": [8.82, 6.96, 1.9], "N34": [7.59, 5.24, 8.56], "N39": [8.7, 9.1, 10.36], "N41": [7.47, 4.06, 5.94], "N42": [1.11, 1.67, 4.1], "N44": [5.44, 7.93, 3.57], "N45": [9.46, 8.06, 6.5], "N47": [-0.11, 9.08, 8.93], "N50": [10.43, 10.41, 5.79], "N51": [2.86, 7.11, 4.87], "N53": [5.51, 2.34, 4.99], "N54": [2.88, 5.46, 7.05], "N56": [2.48, 7.84, 8.46], "N57": [3.76, 1.32, 2.94], "N61": [0.68, 4.31, 5.62], "N64": [6.98, 6.83, 5.64], "Si65": [7.67, 9.62, 9.04], "Si67": [6.21, 0.83, 5.55], "Si71": [7.81, 5.49, 1.88], "Si72": [5.33, 7.03, 5.12], "Si73": [5.66, 6.54, 0.04], "Si74": [1.37, 0.32, 5.93], "Si75": [7.82, 8.18, 6.2], "Si82": [5.63, 3.87, 5.65], "Si84": [1.65, 2.99, 5.11], "Si88": [3.47, 8.37, 9.85], "Si89": [10.49, 5.11, 9.53], "Si90": [7.03, 4.0, 7.74], "Si92": [10.0, 9.51, 7.26], "Si94": [7.91, 6.68, 9.13], "Si95": [8.0, 8.26, 1.02], "Si97": [0.86, 4.22, 1.89], "Si98": [1.54, 9.22, 8.79], "Si99": [4.11, 7.6, 2.34], "Si100": [2.8, 7.19, 6.76], "Si101": [3.54, 2.76, 2.06], "Si103": [3.28, 5.57, 4.22], "Si108": [2.36, 1.47, 7.98], "Si111": [10.11, 8.18, 10.07], "N113": [2.31, 3.73, 2.68]}}, {"charge": "−2", "unpaired_electrons": 1, "carriers": "on or beside the defect", "formation_energy_in_hse06_ev": 4.74, "formation_energy_in_r2scan_ev": 3.04, "correction_included_in_hse06_ev": 0.56, "bonds_of_the_added_N": "Si at 1.71, Si at 1.74, Si at 1.93 Å", "N_atoms_that_moved_over_1.2_angstrom_and_may_have_moved_the_defect": 3, "atoms_with_most_spin": [{"atom": "N16", "spin": 0.65, "from_the_added_atom_angstrom": 2.5, "bonds": "Si at 1.73, Si at 1.79, Si at 1.82 Å"}], "other_minima": [{"uncorrected_energy_over_this_in_hse06_ev": -0.22, "unpaired_electrons": 1, "carriers": "some trapped elsewhere in the film"}, {"uncorrected_energy_over_this_in_hse06_ev": 0.63, "unpaired_electrons": 1}], "unpaired_electrons_tried_in_either_method": [1], "starts": {"HSE06": 3, "r²SCAN": 28}, "largest_force_ev_per_angstrom": 0.031, "relaxed_positions_of_atoms_that_moved_over_0.15_angstrom": {"N1": [8.22, 3.95, 1.19], "N6": [5.79, 0.08, 6.89], "N7": [5.15, 3.46, 2.47], "N9": [1.69, 10.41, 7.71], "N10": [7.11, 7.38, -0.19], "N12": [2.18, 9.4, 10.42], "N14": [4.53, 7.6, 6.51], "N15": [3.26, 3.77, 4.99], "N16": [3.98, 5.98, 2.67], "N20": [9.54, 6.57, 9.6], "N25": [4.99, 5.33, 4.63], "N27": [2.03, 1.79, 6.4], "N28": [7.15, 8.17, 7.94], "N30": [4.65, 9.08, 8.89], "N31": [4.44, 7.58, 0.66], "N32": [6.2, 5.48, 1.27], "N33": [8.79, 7.01, 1.87], "N39": [8.67, 9.11, 10.34], "N47": [-0.14, 9.03, 8.93], "N51": [2.81, 6.94, 4.76], "N53": [5.61, 2.37, 5.0], "N56": [2.47, 7.81, 8.47], "N61": [0.83, 4.39, 5.43], "N64": [6.95, 6.8, 5.62], "Si65": [7.63, 9.6, 9.02], "Si70": [10.49, 7.07, 2.31], "Si71": [7.88, 5.49, 1.87], "Si72": [5.29, 7.0, 5.09], "Si73": [5.66, 6.53, 0.03], "Si75": [7.79, 8.15, 6.17], "Si88": [3.45, 8.35, 9.84], "Si89": [10.47, 5.11, 9.45], "Si94": [7.84, 6.63, 9.11], "Si95": [7.96, 8.29, 1.0], "Si98": [1.51, 9.16, 8.82], "Si100": [2.77, 7.16, 6.76], "Si103": [3.13, 5.27, 4.07], "Si111": [10.06, 8.15, 10.06], "N113": [2.34, 4.14, 2.72]}}, {"charge": "−3", "unpaired_electrons": 0, "lowest_of_the_charges_tried_at_fermi_levels": "above 1.76 eV", "formation_energy_in_hse06_ev": 6.0, "formation_energy_in_r2scan_ev": 4.02, "correction_included_in_hse06_ev": 1.38, "bonds_of_the_added_N": "Si at 1.68, Si at 1.72, Si at 2.02 Å", "N_atoms_that_moved_over_1.2_angstrom_and_may_have_moved_the_defect": 3, "unpaired_electrons_tried_in_either_method": [0], "starts": {"HSE06": 1, "r²SCAN": 13}, "largest_force_ev_per_angstrom": 0.031, "relaxed_positions_of_atoms_that_moved_over_0.15_angstrom": {"N1": [8.23, 3.95, 1.19], "N6": [5.8, 0.09, 6.88], "N7": [5.13, 3.45, 2.48], "N9": [1.67, 10.43, 7.7], "N10": [7.12, 7.37, -0.19], "N12": [2.18, 9.4, 10.42], "N14": [4.54, 7.59, 6.51], "N15": [3.27, 3.8, 4.99], "N16": [3.95, 5.93, 2.58], "N20": [9.54, 6.57, 9.61], "N25": [5.01, 5.32, 4.66], "N27": [2.05, 1.82, 6.39], "N28": [7.16, 8.17, 7.94], "N30": [4.65, 9.09, 8.87], "N31": [4.48, 7.63, 0.65], "N32": [6.2, 5.44, 1.24], "N33": [8.79, 7.01, 1.87], "N34": [7.43, 5.19, 8.59], "N39": [8.67, 9.1, 10.34], "N47": [-0.14, 9.03, 8.92], "N51": [2.82, 6.95, 4.79], "N53": [5.61, 2.38, 5.0], "N56": [2.48, 7.83, 8.46], "N61": [0.81, 4.38, 5.45], "N64": [6.96, 6.81, 5.62], "Si65": [7.63, 9.6, 9.02], "Si70": [10.49, 7.06, 2.31], "Si71": [7.87, 5.49, 1.87], "Si72": [5.3, 6.99, 5.08], "Si73": [5.66, 6.53, 0.03], "Si74": [1.37, 0.25, 5.98], "Si75": [7.79, 8.15, 6.17], "Si80": [6.59, 3.19, 1.4], "Si84": [1.8, 2.97, 5.16], "Si88": [3.47, 8.36, 9.84], "Si89": [10.47, 5.1, 9.46], "Si94": [7.84, 6.63, 9.11], "Si95": [7.96, 8.29, 1.0], "Si98": [1.52, 9.17, 8.81], "Si99": [4.11, 7.58, 2.34], "Si100": [2.78, 7.15, 6.73], "Si103": [3.19, 5.31, 4.04], "Si111": [10.07, 8.15, 10.05], "N113": [2.27, 4.04, 2.78]}}]}